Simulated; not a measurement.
{"formula": "CrNi15Zn4", "space_group": "P4/mmm", "property": "magnetocrystalline anisotropy and orbital moments", "method": {"name": "r²SCAN with spin–orbit coupling, in the projected form, by second variation, summed by tetrahedra", "program": "dft", "known_error": "On 20 ferromagnetic metals in our tests, given their measured structures and orders, it had the measured easy direction for 16 and the anisotropy constant within a factor of two for 10, but another order can reverse its sign. r²SCAN has no unique form for spins that can tilt. On 60 random magnets with small cells, in the DFT code but with smearing, older PAW data and coarser k-meshes, the spin–orbit part in its multicollinear form, which we trust less, differed from the projected form's by a median of 21%, and had the other sign for 6. In the projected form, second variation came within 10% of self-consistent runs for 56 of the 58 of those that had both."}, "notes": ["The anisotropy is for 0 K, and includes the dipolar energy. We haven't tested the orbital moments against measurements.", "The remaining notes are on the crystal's structure and ground state.", "r²SCAN puts the magnetic metals Cr, Fe and Co too low in energy beside many of their compounds, so one that has been made can seem unstable, most of all where that element is among its competing phases.", "r²SCAN can give a metal moments that are too large, or that the real one lacks, and can choose the wrong order."], "caution": "Some of these results are doubtful; see the notes after them.", "values": {"anisotropy_constant_MJ_per_m3": 0.0004, "anisotropy_energy_meV_per_magnetic_atom": 0.0, "easy_axis": "c", "direction_is_clear_of_the_k_point_error": false, "spin_magnetisation_T": 0.21, "orbital_moments_μB": {"spins along c": {"Cr": 0.01, "Ni1": 0.031, "Ni2": 0.032, "Ni3": 0.039, "Ni4": 0.04, "Ni5": 0.031, "Ni6": 0.033}, "spins along a": {"Cr": 0.002, "Ni1": 0.024, "Ni2": 0.038, "Ni3": 0.038, "Ni4": 0.03, "Ni5": 0.028, "Ni6": 0.038}}}, "structure": {"cell": {"a": 3.527, "c": 17.667}, "sites": [["Cr", "1a", 0, 0, 0], ["Ni", "1c", 0.5, 0.5, 0], ["Ni", "2e", 0, 0.5, 0.5], ["Ni", "2h", 0.5, 0.5, 0.1993], ["Ni", "2h", 0.5, 0.5, 0.3998], ["Ni", "4i", 0, 0.5, 0.0988], ["Ni", "4i", 0, 0.5, 0.2995], ["Zn", "2g", 0, 0, 0.2002], ["Zn", "2g", 0, 0, 0.3999]], "relaxed_in": "r²SCAN", "starting_structure": "a calculated one from the Alexandria database"}, "ground_state": {"method": "r²SCAN", "program": "dft", "energy_above_hull_meV_per_atom": 13, "magnetic_order": "ferrimagnetic"}, "notes_on_the_results": {"notes": ["In the calculated order, spins are parallel out to 3.54 Å, and opposed in all of the Cr–Ni3 pairs at 4.32 Å and in none of the Ni2–Ni4 pairs at 4.32 Å. That leaves out the Ni atoms with smaller moments. An element's sites are numbered as they come in the structure. The real crystal's pattern can be another.", "Spin–orbit coupling is added to the collinear state by second variation. In r²SCAN the spin moments within atomic spheres are Cr −2.34, Ni1 0.21, Ni2 0.53, Ni3 0.54, Ni4 0.52, Ni5 0.39, Ni6 0.56 μB. The magnetic atoms are taken to be those of Cr, Ni2, Ni3, Ni4 and Ni6.", "The easy axis comes out as c. Spins at right angles to it, along a, cost 0.0000 meV per magnetic atom more, so K = 0.0004 MJ/m³, to within about 0.0266 from the k-points and how they are summed. K is too near its error, so which direction is easier isn't settled.", "In meV per magnetic atom, the energy along a less that along c is made of +0.0038 from spin–orbit coupling in second variation with smearing, +0.0020 from removing the smearing and −0.0058 from the dipolar fields between the atoms (without a sample's shape). Half the change in each element's spin–orbit energy is Cr −0.0057, Ni +0.0095, Zn −0.0003. That splits what two elements cause together equally between them, and would add up to the first part if second order were exact. The shares leave out what removing the smearing adds, so they are at best a rough guide to which element causes the anisotropy.", "Orbital moments are means over a site's atoms, projected on orthogonalised (Löwdin) atomic orbitals, in second variation, and positive where parallel to the atom's spin.", "The anisotropy field 2|K|/M would be 0.0046 T and the hardness 0.10, but no field, magnetic hardness or energy product is given as a value, since K's sign isn't settled.", "The dipolar part is summed over the spin density of the run without spin–orbit coupling. It leaves out each atom's field on itself, taking an atom to be all the points that lie nearest to it.", "In its projected form, r²SCAN sees the spin density only along the direction that is being tested, so a tilt of the spins away from that direction has no exchange field.", "The finest k-mesh has 2,904 points. The directions' energies are summed on it by tetrahedra, which have no smearing but converge more slowly with the k-mesh. The density, the spin and orbital moments and the elements' shares have a Gaussian smearing of 0.1 eV. The PAW data and the cutoff, of 528 eV, are the defaults of the DFT code."]}, "run_times": {"this_property": ["r²SCAN single point (20 atoms, 363 k-points, spin-polarised): 55 s on 8 vCPUs (Intel Xeon).", "NumPy and SciPy, dipolar sum over the spin density: 11 s on 8 vCPUs (Intel Xeon).", "r²SCAN single point with force-theorem magnetic anisotropy, continued from the converged state (20 atoms, 363 k-points, 2,904-point k-mesh for the non-self-consistent bands, spin-polarised): 9.8 min on 8 vCPUs (Intel Xeon).", "Together these used 87 vCPU-minutes."]}}